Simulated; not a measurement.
{"formula": "EuF2", "space_group": "Fm-3m", "property": "the elastic constants, and the bulk, shear and Young's moduli", "method": {"name": "small strains, starting from the crystal as relaxed in LAK", "program": "VASP 6.6.1", "run_in": "LAK", "as_run": ["VASP strained the relaxed crystal, in LAK."], "in_general": "The cell is strained slightly along each independent direction, its atoms are relaxed, and the elastic constants are read from the stresses, in the ground state's own method and magnetic order. The moduli are Hill's means for a dense polycrystal at 0 K. They say how a perfect crystal gives at first, and nothing of when it yields or breaks. Our DFT code, VASP or ABINIT gives the forces and stresses, and our own scripts fit the constants to them. Outside our DFT code they also relax the atoms, and they correct VASP's stress for its cutoff.", "caveats": ["The ground state's runs didn't search the filling of the open d or f shell, so a state of lower energy, perhaps with a gap, may have been missed."]}, "notes": ["VASP strained the relaxed crystal, in LAK."], "caution": "Some of these results are doubtful; see the notes after them.", "structure": {"cell": {"a": 5.835}, "sites": [["Eu", "4a", 0, 0, 0], ["F", "8c", 0.25, 0.25, 0.25]], "relaxed_in": "LAK", "starting_structure": "a measured one from the Crystallography Open Database"}, "values": {"bulk_modulus_in_GPa": null, "shear_modulus_in_GPa": null, "Young's_modulus_in_GPa": null}, "notes_on_the_results": {"notes": ["Stiffness: no reliable result. A strained cell lies 2.4 meV per atom lower than it would if its stress were linear in the strain, so the stresses give no reliable elastic constants. That can happen where a strain lets an open shell's orbitals or spins settle into another state, or where the crystal is near an instability.", "A linear fit to the stresses all the same gives, in GPa, C₁₁ = 130, C₁₂ = 61.1, C₄₄ = 34.5 (atoms relaxed under strains of about 2%). Hill's mean of those gives a bulk modulus of 84.0 GPa and a shear modulus of 34.5 GPa. These numbers may be far off, and don't count as results."]}, "run_times": {"this_calculation": ["The learned potential PET-OMat, finite-difference Hessian to precondition DFT's relaxation, 3 runs (3 atoms): 1 to 10 s each on 4 vCPUs (Intel Xeon), summing to 21 s.", "VASP, LAK relaxation in a fixed cell for the elastic constants, 2 runs (3 atoms, 18×18×18 k-mesh, spin-polarised, 3 steps): 26 to 34 min each on 32 vCPUs (AMD EPYC).", "VASP, LAK relaxation in a fixed cell for the elastic constants (3 atoms, 18×18×18 k-mesh, spin-polarised, 1 step): 8.6 min on 16 vCPUs (Intel Xeon).", "Together these used 34 vCPU-hours."]}}